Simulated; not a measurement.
{"formula": "Sr2Hg(BO3)2", "space_group": "C2/m", "property": "refractive index and optical absorption", "method": {"name": "r²SCAN by independent particles, moved to HSE06's gap, without excitons, local fields, phonons or spin–orbit coupling", "program": "dft", "known_error": "In our tests on 54 crystals with direct gaps over 1.2 eV, it missed the refractive index measured below the gap by 3% on average, while Abbe numbers were about a quarter too high, and absorption near the edge was often only half the measured."}, "notes": ["If p, d or f levels of Hg form a band edge, spin–orbit coupling mixes them, which can brighten a weak or forbidden transition, though not one that parity forbids, and can shrink the spread between polarisations.", "The onsets share the error of HSE06's gap. In our tests on 150 semiconductors to which it gave 1 to 4 eV, HSE06 missed the measured gap by 0.3 eV on average, and was up to about 1 eV too narrow in ionic ones.", "The remaining notes are on the crystal's structure and ground state.", "The gap in r²SCAN is typically 20 to 30% too narrow, by our tests."], "structure": {"cell": {"a": 9.571, "b": 5.174, "c": 6.366, "beta": 116.96}, "sites": [["Sr", "4i", 0.2017, 0, 0.6943], ["Hg", "2a", 0, 0, 0], ["B", "4i", 0.4674, 0, 0.254], ["O", "4i", 0.3086, 0, 0.1495], ["O", "8j", 0.0545, 0.2717, 0.3093]], "relaxed_in": "r²SCAN", "starting_structure": "a guess, made by putting other elements into a structure that a learned potential had relaxed, and scaling its cell"}, "values": {"refractive_index_at_long_wavelengths": 1.83, "electronic_permittivity": 3.36, "refractive_index_at_589_nm": 1.86, "refractive_index_at_589_nm_by_polarisation": {"at 12° from a": 1.82, "at 39° from c": 1.87, "along b": 1.9}, "birefringence_at_long_wavelengths": 0.059, "birefringence_at_589_nm": 0.073, "abbe_number": 36, "onset_of_direct_absorption_at_1_per_μm_eV": 4.14, "onset_above_band_gap_eV": 1.19, "onset_of_direct_absorption_at_10_per_μm_eV": 4.96, "direct_absorption_at_589_nm_per_μm": 0, "efficiency_of_an_ideal_solar_cell_0.5_μm_thick_by_direct_absorption_percent": 0.3}, "ground_state": {"method": "r²SCAN", "program": "dft", "energy_above_hull_meV_per_atom": 46, "magnetic_order": "none"}, "notes_on_the_results": {"notes": ["Every transition is moved up by 1.03 eV, which makes the least direct gap 3.03 eV, as in HSE06. The band gap in HSE06 is 2.95 eV, and without phonons nothing is absorbed between the two.", "The transition across r²SCAN's least direct gap, at Γ, is forbidden or nearly so: its Kane energy 2|p|²/m is under 0.01 eV. The first transition at that point whose mean Kane energy is 1 eV or more lies 1.35 eV higher.", "Direct absorption that is under 1 per μm, but can still matter in a thick piece, begins at the least direct gap of 3.03 eV.", "Some polarisation reaches 1 per μm at 4.07 eV, and at 4.88 eV all of them do, a spread of 0.80 eV. The first polarisation lies along b and the last at 16° from c, 90° apart.", "Up to 10 eV, the mean ε₂, smoothed by 0.1 eV, has peaks of 1.8 at 6.6 eV, 2.2 at 7.4 eV, 3.6 at 8.9 eV and 3.5 at 9.7 eV.", "Sunlight (AM1.5G) offers 2.1 mA/cm² above the band gap of 2.95 eV, of which a film 500 nm thick on a mirror, with no reflection at its front, absorbs 0.1 by direct transitions. With only the radiative loss of a perfect absorber with that gap, a film's efficiency would be 0.3%."]}, "run_times": {"this_property": ["HSE06 single point with band energies (11 atoms, 60 k-points, bands at 2 k-points): 22 s on 16 vCPUs (Intel Xeon).", "r²SCAN single point with independent-particle optics (11 atoms, 120 k-points, 60-point k-mesh for the optics, 83 bands, k·p interpolation between the k-points): 41 s on 4 vCPUs (Intel Xeon).", "r²SCAN single point with independent-particle optics (11 atoms, 120 k-points, 1 k-point for the optics, 26 empty bands): 13 s on 4 vCPUs (Intel Xeon).", "Together these used 9.5 vCPU-minutes."]}}